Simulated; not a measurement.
{"formula": "Na2PbHfCl8", "space_group": "P2/m", "property": "band gap", "method": {"name": "HSE06, without phonons or spin–orbit coupling, but for the values that name the coupling", "program": "dft", "known_error": "In our tests on ten halides of Tl or Pb, HSE06 without spin–orbit coupling missed the measured gap by 0.3 eV on average, either way."}, "notes": ["The change that spin–orbit coupling makes to the gap is from HSE06 made self-consistent with it.", "In our tests on five halides of Tl or Pb, HSE06's gap with the coupling was 0.4 to 1.0 eV narrower than the measured one.", "Coordinates of k are in the reciprocal axes of the conventional cell."], "values": {"band_gap_eV": 3.57, "gap_type": "indirect", "valence_top_at": "zone-boundary point k = (0.5, 0.5, 0)", "conduction_bottom_at": "zone-boundary point k = (0, 0.5, 0)", "least_direct_gap_eV": 3.61, "least_direct_gap_at": "zone-boundary point k = (0.5, 0.5, 0)", "band_gap_with_spin_orbit_eV": 3.36, "gap_type_with_spin_orbit": "indirect, but nearly direct", "least_direct_gap_with_spin_orbit_eV": 3.38}, "structure": {"cell": {"a": 6.1, "b": 8.304, "c": 6.422, "beta": 91.24}, "sites": [["Na", "2i", 0, 0.249, 0], ["Pb", "1g", 0.5, 0, 0.5], ["Hf", "1h", 0.5, 0.5, 0.5], ["Cl", "2m", 0.2316, 0, 0.1511], ["Cl", "2n", 0.2632, 0.5, 0.1867], ["Cl", "4o", 0.2691, 0.2892, 0.6514]], "relaxed_in": "r²SCAN+rVV10", "starting_structure": "a calculated one from the Alexandria database"}, "ground_state": {"method": "r²SCAN+rVV10", "program": "dft", "energy_above_hull_meV_per_atom": 62, "band_gap_eV": 2.84, "band_gap_with_spin_orbit_eV": 2.67, "magnetic_order": "none"}, "run_times": {"this_property": ["HSE06 single point with band energies, 2 runs (12 atoms): 12 s (12 k-points, bands at 2 k-points) and 31 s (36 k-points, bands at 8 k-points) on 16 vCPUs (Intel Xeon).", "HSE06+SOC single point with band energies (12 atoms, 12 k-points, bands at 2 k-points): 72 s on 16 vCPUs (Intel Xeon).", "Together these used 31 vCPU-minutes."]}}